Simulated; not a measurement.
{"formula": "Sc2OSe2", "space_group": "Ibam", "property": "elastic stiffness", "method": {"name": "r²SCAN, from the stresses under strains of about 1% with the atoms relaxed, at 0 K", "program": "dft", "known_error": "In our tests of r²SCAN on semiconductors and insulators without moments, the bulk modulus was typically 6% from the measured one (167 crystals), and the shear modulus 4%, mostly too high (57). The strained cells have tetrahedra with Blöchl's correction."}, "notes": ["The constants are the independent ones, in Voigt's notation, with x along a and y in the plane of a and b.", "The first three moduli are a polycrystal's, as Hill's means of Reuss's and Voigt's bounds, and they give the sound speeds and the Debye temperature. The hydrostatic bulk modulus is a single crystal's, in the limit of zero pressure. The minimum conductivity is Cahill's estimate of what vibrations alone would carry in the same solid fully disordered, at high temperature, and isn't the crystal's.", "An elastically stable crystal can still have unstable vibrations."], "caution": "The crystal's structure or ground state is in some doubt; see the notes after the results.", "structure": {"cell": {"a": 6.637, "b": 10.101, "c": 5.421}, "sites": [["Sc", "8j", 0.2045, 0.0918, 0], ["O", "4a", 0, 0, 0.25], ["Se", "8j", 0.1311, 0.3522, 0]], "relaxed_in": "r²SCAN", "starting_structure": "a calculated one from the Alexandria database"}, "values": {"bulk_modulus_GPa": 97.6, "shear_modulus_GPa": 42.4, "young_modulus_GPa": 111, "poisson_ratio": 0.31, "elastically_stable": true, "elastic_constants_GPa": {"C11": 140, "C12": 77.9, "C13": 57.7, "C22": 208, "C23": 57.1, "C33": 158, "C44": 26.9, "C55": 51.3, "C66": 38.5}, "density_g_per_cm3": 4.82, "hydrostatic_bulk_modulus_GPa": 96.1, "bulk_modulus_bounds_GPa": [96.1, 99.1], "shear_modulus_bounds_GPa": [40.6, 44.3], "universal_anisotropy_index": 0.48, "bulk_over_shear_modulus": 2.3, "young_moduli_along_x_y_z_GPa": [102, 160, 131], "linear_compressibilities_along_x_y_z_per_TPa": [4.32, 2.1, 3.99], "longitudinal_sound_speed_km_per_s": 5.65, "transverse_sound_speed_km_per_s": 2.97, "mean_sound_speed_km_per_s": 3.32, "debye_temperature_K": 376, "minimum_lattice_thermal_conductivity_W_per_m_K": 0.93}, "ground_state": {"method": "r²SCAN", "program": "dft", "energy_above_hull_meV_per_atom": 118, "magnetic_order": "none"}, "notes_on_the_results": {"notes": ["The remaining notes are on the crystal's structure and ground state.", "Another structure of this formula, one from Alexandria in space group C2/m, lies 73 meV per atom below the crystal.", "In r²SCAN, a gap as narrow as this crystal's is often half the real one, or less."]}, "run_times": {"this_property": ["r²SCAN relaxation in a fixed cell for the elastic constants, 6 runs (10 atoms, 13×13×13 k-mesh): from 28 s (4 steps) to 82 s (5 steps) on 16 vCPUs, summing to 5.2 min."]}}